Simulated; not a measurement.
{"formula": "Li2Ni(PO4)2", "space_group": "Cm", "property": "magnetic ground state among collinear orders", "method": {"name": "r²SCAN+U (U = 2.4 eV on Ni)", "program": "dft", "known_error": "On oxides and halides with a U in our tests, it told rightly whether a magnet has a net moment or is an antiferromagnet in 158 of 184, missed measured ordered moments by 0.3 μB on average, and gave an order to 10 of 11 that really have none. Its competing phases and elements may have used any of our builds. Put on one zero, their energies agreed within 0.13 meV per atom in nine of ten, but about one magnetic run in fifty ended in another state."}, "notes": ["The moments are spins alone, and a site's is that within a sphere whose radius is about 0.4 of its atom's shortest bond.", "A label such as O1 counts that element's sites, in the structure's order."], "caution": "Some of these results are doubtful; see the notes after them.", "values": {"magnetic_order": "ferromagnetic", "kind_of_order_is_decided_in_this_method": false, "net_moment_μB_per_formula_unit": 4.0, "magnetisation_T": 0.34, "site_moments_μB": {"Ni": 1.83, "O1": 0.23, "O2": 0.07, "O3": 0.37, "O4": 0.43, "O5": 0.04, "O6": 0.25}, "spin_polarisation_at_fermi_level_percent": -98, "whole_band_gap_of_the_insulating_spin_eV": 6.37, "list_of_orders": [{"order": "parallel spins", "energy_meV_per_magnetic_atom": 0}, {"order": "spins opposed in all of the Ni–Ni pairs at 4.92 Å and none at 6.19 Å", "energy_meV_per_magnetic_atom": 4.6}, {"order": "spins opposed in none of the Ni–Ni pairs at 4.92 Å and half at 6.19 Å", "energy_meV_per_magnetic_atom": 12.0}, {"order": "spins opposed in none of the Ni–Ni pairs at 4.92 Å and all at 6.19 Å", "energy_meV_per_magnetic_atom": 24}]}, "structure": {"cell": {"a": 8.284, "b": 5.326, "c": 6.186, "beta": 90.86}, "sites": [["Li", "2a", 0, 0, 0], ["Li", "2a", 0.3195, 0, 0.7548], ["Ni", "2a", 0.3257, 0, 0.2652], ["P", "2a", 0.6874, 0, 0.0144], ["P", "2a", 0.9748, 0, 0.4934], ["O", "2a", 0.0728, 0, 0.7047], ["O", "2a", 0.0829, 0, 0.2957], ["O", "2a", 0.5591, 0, 0.1913], ["O", "2a", 0.5629, 0, 0.8271], ["O", "4b", 0.2955, 0.2679, 0.0178], ["O", "4b", 0.3629, 0.2671, 0.4933]], "relaxed_in": "r²SCAN+U (U = 2.4 eV on Ni)", "starting_structure": "a calculated one from the Alexandria database"}, "ground_state": {"method": "r²SCAN+U", "program": "dft", "energy_above_hull_meV_per_atom": 167}, "notes_on_the_results": {"notes": ["A second start reached a lower form with another magnetic state, so the kind of order isn't decided.", "By their coarse meshes of k-points, the list's energies can be several meV off.", "The polarisation is averaged over about 0.1 eV, and is negative since it favours the minority spin.", "Started from a learned potential's guess instead, DFT relaxes the crystal into another form, with space group Cm and 10.03 Å³ per atom, which is 4 meV per atom lower. That form is ferrimagnetic, with moments of up to 1.30 μB within atomic spheres.", "The magnetic order is undecided, since the lowest states are too close to rank with confidence. The values are for one of them.", "This is the lowest state found from eight collinear starts. The list's distances and energies, per Ni, are from rougher runs with fewer k-points, on the structure relaxed from parallel spins. The list leaves out further states, from +26 up.", "The electrons with a U may settle in several states, and this is the lowest that a search found in this cell.", "It is a half-metal, with its gap in the majority spin.", "The crystal comes out as a metal with its U, which suits insulators: a U favours moments, and an order of charges or orbitals that would open a gap can be missed."]}}